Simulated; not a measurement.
{"formula": "HfCu2Zn10", "space_group": "Fmmm", "property": "optical response and colour of a metal", "method": {"name": "r²SCAN", "program": "dft", "known_error": "In our tests on 21 metals, its reflectance near 633 nm missed the measured one by 4 percentage points in the median, but by 19 to 28 in copper, TiN and AuAl₂, and in an earlier test by 38 in VN."}, "notes": ["The spectrum is that of independent particles, without local fields or spin–orbit coupling. The free electrons' damping isn't calculated, but taken as 0.1 eV. The transitions between bands are smeared by 0.1 eV, and their lifetimes, which would smooth peaks and dips, are left out.", "A reflectance is a flat surface's at normal incidence, and the colour is that of its mirror reflection in daylight. They and ε are means over polarisations. The film is free-standing and has that mean ε, and the sunlight is AM1.5G. The sphere is far smaller than the wavelength, and a value for a range is a mean over photon energy. The dip is the lowest clear local minimum from 390 to 750 nm, and its place is only rough.", "The lowest plasmon is taken as the first energy at which ε₁ rises through zero with an ε₂ under 2, or under 5 if that zero is sharp. The strongest peak of energy loss can lie far higher. Over 8 eV ε₁ often grazes zero, so the plasmon can be many eV wide, and another zero could have counted. Its energy hasn't been tested against measurement."], "structure": {"cell": {"a": 4.977, "b": 12.082, "c": 12.136}, "sites": [["Hf", "4a", 0, 0, 0], ["Cu", "8e", 0.25, 0.25, 0], ["Zn", "8d", 0.25, 0, 0.25], ["Zn", "16m", 0, 0.1081, 0.3954], ["Zn", "16m", 0, 0.1774, 0.1703]], "relaxed_in": "r²SCAN", "starting_structure": "a calculated one from the Alexandria database"}, "values": {"unscreened_plasma_energy_of_free_electrons_eV": 5.29, "least_unscreened_plasma_energy_over_polarisations_eV": 4.75, "polarisation_of_plasmon_and_onset": "along a", "lowest_plasmon_eV": 13.14, "interband_onset_eV": null, "reflectance_percent": {"450 nm": 55, "550 nm": 54, "633 nm": 56, "650 nm": 57}, "permittivity_at_633_nm": {"ε1": -3.0, "ε2": 19}, "dip_in_reflectance": {"wavelength_nm": 490, "reflectance_percent": 53}, "interband_ε2": {"0.5 eV": 78, "0.75 eV": 61, "1 eV": 47, "1.25 eV": 33, "1.5 eV": 24, "2 eV": 18, "3 eV": 22, "5 eV": 6.3}, "plasmonic_quality_−ε1/ε2_at_633_nm": 0.16, "colour_CIELAB": {"L*": 79, "a*": 2, "b*": 0, "C*": 2}, "sunlight_absorbed_by_an_opaque_piece_percent": 35, "daylight_through_a_10_nm_film_percent": 23, "width_of_hyperbolic_range_eV": 0.0, "absorption_of_a_small_sphere_in_water_um2_per_um3": {"400 to 700 nm": 13, "700 to 1350 nm": 4.3}, "mean_interband_ε2_from_800_to_2500_nm": 46}, "ground_state": {"method": "r²SCAN", "program": "dft", "energy_above_hull_meV_per_atom": 6, "magnetic_order": "none"}, "notes_on_the_results": {"notes": ["The free electrons' plasma energy is 5.29 eV (6.2 along a, 4.7 along b and 4.8 along c). The plasmon is given for light polarised along a, where the crystal conducts best. With the transitions between bands, the lowest plasmon lies at 13.14 eV, where that polarisation's ε₁ rises through zero and ε₂, with the free electrons' part, is 0.90.", "Up to 8 eV, the mean ε₂ of the transitions between bands has a local peak of 22 at 2.9 eV. For light polarised along a, the ε₂ of the transitions between bands is already over 1 at 0.3 eV, the lowest energy that is looked at, so no onset is given. A clear window, in which it stays under 1 just above the plasmon, is looked for only where the plasmon lies under 5 eV.", "At 633 nm, by axis, ε is −9.7 + 18i along a, −1.0 + 19i along b and 1.8 + 18i along c. Depending on the polarisation, it reflects 64% along a, 54% along b and 51% along c, a contrast of 14 points by the unrounded values.", "The absorption of a small sphere of it in water has no strong, clear peak between 0.5 and 5 eV, but rises to 58 μm² per μm³ by 5 eV. The sphere's plasmon needs ε₁ near −3.5 and a small ε₂.", "From 1.87 eV to 2.80 eV, ε₁ is negative for one polarisation and positive for another. But to count as hyperbolic it has to be larger in size than ε₂ in both, and no such range is 0.05 eV wide. Within that stretch it comes nearest at 2.28 eV, where ε is −5.9 + 14i along a, 2.8 + 21i along b and 7.4 + 21i along c."]}, "run_times": {"this_property": ["r²SCAN single point with independent-particle optics (13 atoms, 375 k-points, 157 bands, k·p interpolation between the k-points): 3.5 min on 4 vCPUs (AMD EPYC)."]}}